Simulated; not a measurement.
{"material": "amorphous Al₂O₃", "defect": "Ta in place of Al", "method": "These results are calculated by density functional theory, in the hybrid HSE06 unless a key names another functional. The film is modelled by 6 periodic cells, with no surface, which were chosen from 8 for a low energy and a wide gap. First the learned potential PET-MAD-S 1.6 quenched them from the melt at about 60 K/ps, with springs to keep hot anions from pairing. r²SCAN then aged each by keeping whichever of over 100 local disturbances lowered it, and r²SCAN+rVV10 relaxed it to zero stress. Plain r²SCAN then relaxed its atoms once more. Each site is a random Al atom of a cell. The film only relaxes about the defect, and isn't melted or annealed with it, so an impurity that was there during growth may be bonded otherwise. Our plane-wave PAW DFT code relaxed each charge at fixed volume and spin, first in r²SCAN (500 eV) from distorted starts and from the neighbouring charges' structures, and then in HSE06 (450 eV) from the best of those, at the k-point (¼, ¼, ¼), with Γ too for the band edges. Spin–orbit coupling and zero-point motion are left out. Charged cells have Kumagai and Oba's correction, and vertical levels that of Gake et al., both in our own code, with the film's dielectric constants from perturbation theory in r²SCAN, at Γ in one to three of its cells.", "known_error": "In our tests, mostly on vacancies, H and main-group guests in oxides and nitrides, a site's thermodynamic level in HSE06 moved by 0.05 eV in VASP at the same structures (root mean square), by 0.2 in a cell four times as large, and by 0.2 with 60% more starts, which moved a mean of six sites by 0.1. Most hardly moved, and a few by 1 eV or more. Those starts moved HSE06's vertical levels by 0.4 eV, and formation energies in both HSE06 and r²SCAN by 0.2, apart from two sites in Si₃N₄. Where we compared them, HSE06's gaps of such cells lay from about 1.5 eV under measured ones (SiO₂ and AlN) to about 1 over (Nb₂O₅), so whether a level near an edge is in a real film's gap isn't settled.", "check_against_measurements": "In HSE06, eleven vertical levels in amorphous oxides were 0.9 eV from measured absorption, photoemission and detrapping energies (root mean square), which misses our bar of 0.6, though an absorption also has the attraction that these leave out. The error in a change was 1.2 eV, against 2.1 for predicting none. HSE06's thermodynamic levels in two silicate glasses failed against redox potentials in melts: under 80% of pairs were in order, and changes were worse than predicting none. A melt compensates each charge and these cells don't, and the errors follow the defect's charge, by about 1 eV for each unit.", "definitions": "A level is the Fermi level at which two relaxed charges are equal in energy, whatever barrier lies between them. A vertical level keeps the atoms of its first charge, and has no attraction between electron and hole. Each method's edges are its own highest filled and lowest empty levels of the same cell with nothing added. They can be tail states, and they and the film's own traps can lie on the miscoordinated atoms that a fast quench leaves. U is the level at which a charge gains an electron less that at which it loses one. It is given only at sites where every carrier is on or beside the defect, and the spin on the Ta changes in both steps with no bond between anions made or broken, so its mean needn't be the difference of the mean levels. A carrier counts as spread if under about half of it lies in a sphere of 15 atoms' volume. So small a cell can't hold a shallow, hydrogen-like state. A state with no unpaired electron is spin-restricted. Each method has its own state of each charge, which is the lowest that it found, except that one with a spread carrier has to be 0.7 eV lower to count, and one with a carrier trapped elsewhere 0.5 eV. Charges that weren't tried can be lower, as the film itself can trap further carriers. A bond is any contact within 0.45 Å of the covalent radii's sum that no third atom bridges at over 80°. Formation energies have the Fermi level at the method's own valence edge, and exchange atoms with bcc Ta and fcc Al. They leave out what the glass itself gained, where undoing the defect shows a gain. If the Ta held all the change, its formal valence would be the charge plus 3. An atom's spin or share is that in its Voronoi cell.", "charges_tried": ["+2", "+1", "0", "−1"], "site": "2 of 6", "place_angstrom": [4.14, 3.89, 6.07], "bonds_of_the_Al_that_was_there_in_r2scan": "O at 1.75, O at 1.78, O at 1.84, O at 1.86, O at 2.15 Å", "the_host_cells_atoms_by_number_of_bonds_in_r2scan": {"Al": {"4": 15, "5": 23, "6": 6}, "O": {"3": 53, "4": 13}}, "structure_before_relaxing_made_from_the_r2scan_host": {"lattice_angstrom": [[10.613, 0.201, -0.081], [0.205, 10.437, 0.081], [-0.082, 0.079, 10.507]], "positions_angstrom": {"Al1": [0.09, 1.56, 0.84], "Al2": [10.36, 4.73, 2.03], "Al3": [6.08, 9.12, 5.41], "Al4": [9.08, 7.19, 0.72], "Al5": [10.92, 10.19, 6.19], "Al6": [1.1, 4.56, 4.69], "Al7": [6.62, 8.23, 0.24], "Al8": [9.06, 8.56, 5.36], "Al9": [1.17, 6.33, 0.69], "Al10": [7.08, 5.2, 1.77], "Al11": [8.58, 2.74, 2.85], "Al12": [2.58, 0.48, 10.49], "Al13": [9.51, 4.34, 10.03], "Al14": [2.22, 7.5, 3.26], "Al15": [2.23, 0.08, 2.8], "Al16": [2.49, 2.92, 2.47], "Al17": [5.13, 1.25, 6.06], "Al18": [7.21, 7.86, 8.08], "Al19": [0.53, 5.56, 7.91], "Al20": [8.42, 10.6, 7.16], "Al21": [1.73, 3.21, 9.79], "Al22": [7.7, 0.56, 4.2], "Al23": [4.94, 3.39, 0.65], "Al24": [4.23, 6.46, 1.15], "Al25": [4.42, 6.78, 4.52], "Al26": [8.57, 10.39, 1.24], "Al27": [3.4, 0.84, 7.99], "Al28": [3.11, 9.39, 5.75], "Al29": [7.22, 7.48, 3.51], "Al30": [3.38, 5.25, 9.05], "Al31": [4.31, 8.61, 8.99], "Al32": [5.32, 0.55, 1.58], "Al33": [9.28, 2.84, 5.79], "Al34": [1.35, 7.0, 5.89], "Al35": [0.6, 8.96, 0.97], "Al36": [8.89, 1.88, 8.99], "Al37": [0.77, 8.59, 8.83], "Al38": [8.07, 4.79, 7.88], "Al39": [5.87, 0.5, 9.29], "Al40": [1.98, 2.05, 5.36], "Al41": [5.67, 2.74, 3.42], "Al42": [5.21, 6.2, 7.2], "Al43": [8.29, 5.3, 4.63], "O44": [8.32, 8.74, 7.01], "O45": [2.55, 9.13, 3.89], "O46": [5.61, 7.96, 4.1], "O47": [4.9, 7.86, 0.37], "O48": [7.68, 9.16, 4.2], "O49": [2.32, 1.61, 3.64], "O50": [1.3, 4.11, 2.92], "O51": [4.42, 4.56, 7.69], "O52": [2.65, 3.84, 5.13], "O53": [8.09, 3.51, 9.12], "O54": [4.93, 5.49, 5.53], "O55": [3.56, 0.18, 1.6], "O56": [6.92, 5.65, 3.52], "O57": [7.93, 7.68, 9.81], "O58": [6.89, 6.04, 7.9], "O59": [4.64, 10.19, 5.4], "O60": [0.76, 0.08, 1.77], "O61": [8.58, 7.0, 4.72], "O62": [9.1, 1.82, 7.19], "O63": [3.36, 1.94, 6.51], "O64": [9.35, 4.43, 3.54], "O65": [6.83, 9.94, 0.89], "O66": [7.57, 0.63, 8.7], "O67": [8.4, 4.39, 6.17], "O68": [5.33, 2.82, 5.15], "O69": [6.1, 9.01, 8.99], "O70": [10.71, 7.76, 10.08], "O71": [4.14, 6.87, 8.51], "O72": [3.13, 7.54, 5.64], "O73": [3.75, 6.57, 2.88], "O74": [10.49, 2.8, 9.6], "O75": [10.85, 8.54, 5.49], "O76": [1.85, 2.16, 0.93], "O77": [9.48, 8.92, 1.32], "O78": [8.15, 2.31, 4.53], "O79": [1.4, 6.33, 4.22], "O80": [1.78, 4.55, 8.55], "O81": [2.77, 6.14, 10.64], "O82": [0.5, 5.4, 6.19], "O83": [0.35, 2.83, 5.37], "O84": [1.73, 7.82, 1.67], "O85": [5.88, 7.9, 6.69], "O86": [1.59, 0.27, 5.76], "O87": [7.36, 7.29, 1.71], "O88": [10.36, 6.49, 1.81], "O89": [0.6, 4.6, 0.35], "O90": [8.48, 0.91, 2.59], "O91": [5.16, 1.19, 7.84], "O92": [9.6, 5.42, 8.55], "O93": [9.32, 0.88, 0.03], "O94": [9.36, 10.47, 5.44], "O95": [4.26, 3.12, 2.33], "O96": [1.21, 7.22, 7.77], "O97": [6.96, 3.41, 2.33], "O98": [9.81, 3.02, 1.61], "O99": [6.74, 0.37, 5.86], "O100": [2.28, 1.61, 9.1], "O101": [5.49, 5.13, 0.93], "O102": [5.94, 1.0, 3.18], "O103": [5.6, 1.76, 0.26], "O104": [8.56, 5.19, 0.74], "O105": [3.3, 9.5, 7.62], "O106": [3.5, 3.78, 10.14], "O107": [4.25, 10.33, 9.73], "O108": [1.6, 9.6, 10.1], "O109": [10.49, 9.99, 7.86], "Ta110": [4.14, 3.89, 6.07]}}, "gap_in_hse06_ev": 5.55, "gap_in_r2scan_ev": 4.45, "levels": [{"charges": "+2/+1", "above_valence_edge_in_hse06_ev": 3.22, "below_conduction_edge_in_hse06_ev": 2.33, "above_valence_edge_in_r2scan_ev": 2.46}, {"charges": "+1/0", "above_valence_edge_in_hse06_ev": 4.42, "below_conduction_edge_in_hse06_ev": 1.13, "above_valence_edge_in_r2scan_ev": 3.46}, {"charges": "0/−1", "above_valence_edge_in_hse06_ev": 4.56, "below_conduction_edge_in_hse06_ev": 0.99, "above_valence_edge_in_r2scan_ev": 3.74}], "vertical_levels": [{"from_charge": "+2", "to_charge": "+1", "above_valence_edge_in_hse06_ev": 4.61, "below_conduction_edge_in_hse06_ev": 0.94}, {"from_charge": "+1", "to_charge": "+2", "above_valence_edge_in_hse06_ev": 1.88, "below_conduction_edge_in_hse06_ev": 3.67}, {"from_charge": "+1", "to_charge": "0", "above_valence_edge_in_hse06_ev": 5.76, "below_conduction_edge_in_hse06_ev": -0.2, "notes_on_hse06": ["Here it lies within the conduction band."]}, {"from_charge": "0", "to_charge": "+1", "above_valence_edge_in_hse06_ev": 1.87, "below_conduction_edge_in_hse06_ev": 3.68}, {"from_charge": "0", "to_charge": "−1", "above_valence_edge_in_hse06_ev": 6.07, "below_conduction_edge_in_hse06_ev": -0.52, "notes_on_hse06": ["Here it lies within the conduction band."]}, {"from_charge": "−1", "to_charge": "0", "above_valence_edge_in_hse06_ev": 3.11, "below_conduction_edge_in_hse06_ev": 2.44}], "u_by_charge_in_hse06_ev": {"+1": 1.2, "0": 0.14}, "states_in_hse06": [{"charge": "+2", "unpaired_electrons": 0, "lowest_of_the_charges_tried_at_fermi_levels": "below 3.22 eV", "formation_energy_in_r2scan_ev": -2.14, "correction_included_in_hse06_ev": 1.34, "bonds_of_the_added_Ta": "O at 1.79, O at 1.86, O at 1.97, O at 1.99, O at 2.04 Å", "unpaired_electrons_tried_in_either_method": [0], "starts": {"HSE06": 1, "r²SCAN": 8}, "largest_force_ev_per_angstrom": 0.029, "relaxed_positions_of_atoms_that_moved_over_0.15_angstrom": {"Al6": [0.84, 4.6, 4.61], "Al11": [8.54, 2.58, 2.75], "Al40": [1.83, 1.86, 5.32], "O52": [2.57, 4.12, 5.21], "O64": [9.7, 4.64, 3.74]}}, {"charge": "+1", "unpaired_electrons": 1, "carriers": "on or beside the defect", "lowest_of_the_charges_tried_at_fermi_levels": "above 3.22 eV and below 4.42 eV", "formation_energy_in_r2scan_ev": 0.32, "correction_included_in_hse06_ev": 0.43, "bonds_of_the_added_Ta": "O at 1.89, O at 1.90, O at 2.02, O at 2.06, O at 2.12 Å", "atoms_with_most_spin": [{"atom": "Ta110", "spin": 0.73}], "unpaired_electrons_tried_in_either_method": [1], "starts": {"HSE06": 1, "r²SCAN": 10}, "largest_force_ev_per_angstrom": 0.02, "relaxed_positions_of_atoms_that_moved_over_0.15_angstrom": {"Al6": [0.88, 4.55, 4.61], "Al11": [8.53, 2.58, 2.75], "Al40": [1.87, 1.96, 5.31], "O51": [4.57, 4.6, 7.91], "O52": [2.5, 3.81, 5.16], "O56": [7.07, 5.57, 3.51], "O64": [9.71, 4.65, 3.73], "Ta110": [4.05, 3.82, 6.27]}}, {"charge": "0", "unpaired_electrons": 0, "carriers": "on or beside the defect", "lowest_of_the_charges_tried_at_fermi_levels": "above 4.42 eV and below 4.56 eV", "formation_energy_in_r2scan_ev": 3.78, "bonds_of_the_added_Ta": "O at 1.84, O at 1.92, O at 1.96, O at 2.00, O at 2.29 Å", "other_minima": [{"uncorrected_energy_over_this_in_hse06_ev": 0.07, "unpaired_electrons": 2}], "unpaired_electrons_tried_in_either_method": [0, 2], "starts": {"HSE06": 2, "r²SCAN": 13}, "largest_force_ev_per_angstrom": 0.021, "relaxed_positions_of_atoms_that_moved_over_0.15_angstrom": {"Al3": [6.02, 8.95, 5.31], "Al6": [0.86, 4.59, 4.59], "Al11": [8.51, 2.59, 2.78], "Al14": [2.51, 7.4, 3.41], "Al17": [5.14, 1.08, 6.07], "Al25": [5.16, 5.95, 3.97], "Al35": [0.71, 8.89, 1.08], "Al41": [5.59, 2.91, 3.39], "Al42": [5.19, 6.4, 7.23], "O46": [5.69, 7.7, 4.06], "O51": [4.31, 4.73, 7.57], "O52": [2.48, 3.87, 5.18], "O54": [5.28, 5.62, 5.66], "O64": [9.64, 4.64, 3.7], "O68": [5.5, 2.61, 5.23], "O72": [2.97, 7.54, 5.75], "O73": [3.91, 6.41, 2.77], "O84": [1.83, 7.73, 1.79], "O95": [4.24, 2.99, 2.13], "O98": [9.86, 2.97, 1.75], "Ta110": [4.22, 3.93, 5.79]}}, {"charge": "−1", "unpaired_electrons": 1, "carriers": "on or beside the defect", "lowest_of_the_charges_tried_at_fermi_levels": "above 4.56 eV", "formation_energy_in_r2scan_ev": 7.51, "correction_included_in_hse06_ev": -0.05, "bonds_of_the_added_Ta": "O at 1.90, O at 1.94, O at 1.97, O at 2.18, O at 2.58, Al at 2.61 Å", "atoms_with_most_spin": [{"atom": "Ta110", "spin": 0.56}], "unpaired_electrons_tried_in_either_method": [1, 3], "starts": {"HSE06": 1, "r²SCAN": 14}, "largest_force_ev_per_angstrom": 0.034, "relaxed_positions_of_atoms_that_moved_over_0.15_angstrom": {"Al2": [10.2, 4.75, 2.08], "Al3": [6.02, 8.99, 5.35], "Al10": [7.08, 5.08, 1.67], "Al14": [2.52, 7.41, 3.42], "Al25": [5.03, 5.98, 4.11], "Al35": [0.72, 8.9, 1.07], "Al41": [5.57, 2.74, 3.3], "Al42": [5.39, 6.33, 7.21], "Al43": [7.86, 5.24, 4.79], "O46": [5.61, 7.72, 4.16], "O51": [4.39, 4.82, 7.52], "O54": [6.06, 5.39, 5.7], "O56": [6.73, 5.66, 3.32], "O57": [8.02, 7.8, 9.85], "O58": [6.95, 6.12, 8.11], "O61": [8.39, 6.93, 4.73], "O63": [3.31, 1.79, 6.43], "O64": [9.06, 4.47, 3.56], "O68": [5.42, 2.58, 5.06], "O72": [2.96, 7.58, 5.73], "O73": [3.91, 6.45, 2.74], "O75": [10.73, 8.44, 5.48], "O84": [1.8, 7.73, 1.82], "O95": [4.18, 3.07, 2.17], "O101": [5.52, 5.09, 0.78], "O106": [3.54, 3.8, 9.95], "Ta110": [4.32, 4.07, 5.73]}}]}